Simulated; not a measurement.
{"formula": "Tl3YU2Te6", "space_group": "C2/m", "property": "band gap", "method": {"name": "HSE06, without phonons or spin–orbit coupling", "program": "dft", "known_error": "We have no test on such magnets, and in our tests on four magnetic dioxides of actinides HSE06 missed the measured gap by 0.3 eV on average."}, "notes": ["Whether the gap is direct is judged in the zone of the magnetic cell, which is twice as large as the crystal's primitive cell and folds its bands.", "Spin–orbit coupling, which is left out, splits a partly filled f shell, and may change this gap markedly.", "The remaining notes are on the crystal's structure and ground state.", "A partly filled 5f shell has several states in r²SCAN, and a calculation can end in one that is up to 0.1 eV per atom above the lowest, with another gap and another ranking of the magnetic orders.", "The ground state's moments on uranium are the spins alone, without the orbital moments that spin–orbit coupling brings. The real moments on uranium, and their order, may be quite different, or they may vanish.", "r²SCAN+rVV10 can choose the wrong magnetic order, or give one to a crystal that really has none."], "caution": "The crystal's structure or ground state is in some doubt; see the notes after the results.", "values": {"band_gap_eV": 1.27, "gap_type": "indirect", "least_direct_gap_eV": 1.41, "band_gap_with_spin_orbit_eV": null}, "structure": {"cell": {"a": 7.766, "b": 13.433, "c": 8.509, "beta": 107.69}, "sites": [["Tl", "2a", 0, 0, 0], ["Tl", "4g", 0, 0.3308, 0], ["Y", "2d", 0, 0.5, 0.5], ["U", "4h", 0, 0.166, 0.5], ["Te", "4i", 0.2472, 0, 0.7215], ["Te", "8j", 0.2363, 0.3364, 0.7191]], "relaxed_in": "r²SCAN+rVV10", "starting_structure": "a calculated one from the Alexandria database"}, "ground_state": {"method": "r²SCAN+rVV10", "program": "dft", "energy_above_hull_meV_per_atom": 3, "band_gap_eV": 0.69, "band_gap_with_spin_orbit_eV": 0.51, "magnetic_order": "antiferromagnetic"}, "notes_on_the_results": {"notes": ["HSE06 with spin–orbit coupling isn't set up here for magnets. The change that the coupling makes in r²SCAN+rVV10 would leave a gap of 1.10 eV, but what it does to this partly filled shell there needn't hold in HSE06.", "The remaining notes are on the crystal's structure and ground state.", "The ground state's band edges weren't searched for again with spin–orbit coupling, so its gap with that may be too wide."]}, "run_times": {"this_property": ["HSE06 single point with band energies, 2 runs (24 atoms, 8 k-points, bands at 5 k-points, spin-polarised): 38 to 43 min each on 32 vCPUs (Intel Xeon).", "PBEsol+U single point, with its SCF unconverged (24 atoms, 4 k-points, spin-polarised): 5.2 min on 4 vCPUs (Intel Xeon).", "PBEsol+U single point, 2 runs (24 atoms, 4 k-points, spin-polarised): 57 s to 24 min each on 4 vCPUs (Intel Xeon).", "PBEsol+U search for the lowest filling of the orbitals (24 atoms, 4 k-points, spin-polarised, light settings): 11 min on 4 vCPUs (Intel Xeon).", "Together these used 46 vCPU-hours."]}}